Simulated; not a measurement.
{"formula": "MgTiAuZn", "space_group": "F-43m", "property": "plasma frequency and Fermi velocity", "method": {"name": "r²SCAN", "program": "The DFT code and BoltzTraP2 26.3.1", "known_error": "In our tests on 28 metals, its plasma frequencies missed the measured ones by 13% in the median and were mostly too high, most of all in the magnets Fe and FeSn, at 1.7 and 2.6 times the measured."}, "notes": ["BoltzTraP2 interpolated the bands from 120 irreducible k-points. The sums over the Fermi surface are at 300 K, without spin–orbit coupling. The plasma frequency is Drude's, unscreened. All electrons are taken to have one mean free path λ, which isn't calculated. Correlations that make electrons heavier are left out."], "structure": {"cell": {"a": 6.412}, "sites": [["Mg", "4a", 0, 0, 0], ["Ti", "4b", 0.5, 0.5, 0.5], ["Au", "4c", 0.25, 0.25, 0.25], ["Zn", "4d", 0.75, 0.75, 0.75]], "relaxed_in": "r²SCAN", "starting_structure": "a calculated one from the Alexandria database"}, "values": {"plasma_frequency_eV": 4.2, "rms_fermi_velocity_1e5_m_per_s": 4.61, "resistivity_times_mean_free_path_1e-16_ohm_m2": 13.4}, "ground_state": {"method": "r²SCAN", "program": "dft", "energy_above_hull_meV_per_atom": 98, "magnetic_order": "none"}, "notes_on_the_results": {"notes": ["On their own k-mesh, these sums have 0.52 states per eV and atom at the Fermi level."]}, "run_times": {"this_property": ["r²SCAN single point with band energies, 3 runs (4 atoms, 9×9×9 k-mesh): from 5 s (bands at 47 k-points) to 11 s (bands at 320 k-points) on 4 vCPUs (AMD EPYC), summing to 24 s.", "BoltzTraP2, band interpolation and Boltzmann transport, 2 runs (4 atoms, 2 bands): 5 s (120 irreducible k-points) and 6 s (47 irreducible k-points) on 4 vCPUs (Intel Xeon).", "Together these used 2.3 vCPU-minutes."]}}